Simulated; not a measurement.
{"formula": "CuAu3F9", "space_group": "C222_1", "property": "electric field gradients and quadrupole couplings", "method": {"name": "r²SCAN", "program": "dft", "known_error": "These runs use the DFT code's usual PAW data, as the ground state did."}, "notes": ["The gradients are for atoms at rest. Vzz is the tensor's principal value of largest size. A coupling is the size of eQVzz/h, for the isotope's tabulated quadrupole moment Q (Stone, IAEA, INDC(NDS)-0833, 2021). A site's number counts its element's sites in the structure's order.", "Spin–orbit coupling is left out, which can move the gradients at and beside Au. In our tests it moved some heavy elements' by next to nothing, and Bi's in Bi₂Se₃ by over half.", "The gradients are those of the magnetic state, whose order, uneven filling of the orbitals or slight distortion can give a site a gradient or an asymmetry that the structure's symmetry forbids. Where it makes a site's atoms differ, the largest is given. An NQR line leaves out the hyperfine field of that order, which would split it.", "The remaining notes are on the crystal's structure and ground state.", "r²SCAN can choose the wrong magnetic order, or give one to a crystal that really has none."], "caution": "The crystal's structure or ground state is in some doubt; see the notes after the results.", "values": {"sites": {"Cu": {"Vzz_1e21_V_per_m2": 24.8, "asymmetry": 0.12, "isotope": "63Cu", "quadrupole_coupling_size_MHz": 132, "highest_NQR_line_MHz": 66.2}, "Au1": {"Vzz_1e21_V_per_m2": -21.0, "asymmetry": 0.66, "Vzz_axis": "along a", "isotope": "197Au", "quadrupole_coupling_size_MHz": 278, "highest_NQR_line_MHz": 149}, "Au2": {"Vzz_1e21_V_per_m2": -21.8, "asymmetry": 0.43, "Vzz_axis": "at 87° to its shortest bond (to F)", "isotope": "197Au", "quadrupole_coupling_size_MHz": 288, "highest_NQR_line_MHz": 148}, "F1": {"Vzz_1e21_V_per_m2": 23.2, "asymmetry": 0.07}, "F2": {"Vzz_1e21_V_per_m2": 21.8, "asymmetry": 0.2}, "F3": {"Vzz_1e21_V_per_m2": 22.0, "asymmetry": 0.23}, "F4": {"Vzz_1e21_V_per_m2": 23.8, "asymmetry": 0.02}, "F5": {"Vzz_1e21_V_per_m2": 19.8, "asymmetry": 0.59}}}, "structure": {"cell": {"a": 9.136, "b": 12.258, "c": 6.788}, "sites": [["Cu", "4a", 0.2452, 0, 0], ["Au", "4a", 0.7507, 0, 0], ["Au", "8c", 0.0075, 0.2527, 0.5586], ["F", "4b", 0, 0.2811, 0.25], ["F", "8c", 0.0588, 0.1035, -0.0041], ["F", "8c", 0.0797, 0.4028, 0.5829], ["F", "8c", 0.2432, 0.1429, 0.3841], ["F", "8c", 0.2453, 0.4297, 0.2546]], "relaxed_in": "r²SCAN", "starting_structure": "a calculated one from the Alexandria database"}, "ground_state": {"method": "r²SCAN", "program": "dft", "energy_above_hull_meV_per_atom": 65, "magnetic_order": "ferromagnetic", "kind_of_order_is_decided_in_this_method": false}, "notes_on_the_results": {"notes": ["By Löwdin's projections in the DFT code, Au1's d orbitals hold 8.82 electrons, and dxy + dx²−y² − (dxz + dyz)/2 − dz² is −0.91, with z along the axis of Vzz; Au2's d orbitals hold 9.12 electrons, and dxy + dx²−y² − (dxz + dyz)/2 − dz² is −0.67, with z along the axis of Vzz. These counts move charge from anions to cations, so they compare only between sites with like neighbours, and to about 0.03 electron. A positive imbalance makes Vzz more positive, but uneven p orbitals, which aren't counted, often outweigh it.", "The gradient at Au1 and Au2 is less sure than the known error says. Those of linear gold(I) were 11 to 38% too small, and those of square-planar gold(III) up to 1.9 mm/s off, most of all where the measured one is near zero.", "The remaining notes are on the crystal's structure and ground state.", "The magnetic order is undecided, since the lowest states are too close to rank with confidence.", "Without a U, the gap in r²SCAN of a compound with moments on an open d shell can be several times too narrow."]}, "run_times": {"this_property": ["r²SCAN single point with electric field gradients (26 atoms, 96 k-points, spin-polarised): 2.7 min on 4 vCPUs (Intel Xeon).", "r²SCAN single point (26 atoms, 96 k-points, spin-polarised): 82 s on 16 vCPUs (AMD EPYC).", "Together these used 33 vCPU-minutes."]}}